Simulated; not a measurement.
{"formula": "PrPt", "space_group": "Pnma", "property": "relaxed structure and ground state", "method": {"name": "vdW-DF3-opt2", "program": "VASP 6.6.1", "in_general": "The crystal is relaxed with density functional theory in VASP, a plane-wave PAW code, using vdW-DF3-opt2, a nonlocal van der Waals functional, with spin. DFT starts from a learned potential's guess (PET-MAD or PET-OMat) where that lies near the starting structure, and from the starting structure too where the guess goes far. A few collinear magnetic orders are tried wherever a moment survives, and the relaxation keeps the starting symmetry unless such an order lowers it. All this is at 0 K, for perfectly ordered crystals, without zero-point energy, spin–orbit coupling or a Hubbard U. VASP gives the energies, forces and stresses, and our own optimiser moves the atoms and the cell, with the stress corrected for the finite cutoff.", "caveats": ["Holding 4f in the core can leave false steps in formation energy against La and Lu, which keep it in the valence. We haven't measured them in vdW-DF3-opt2. A frozen 4f shell overstates the lanthanides' contraction. In our r²SCAN tests against measured cells, insulators' volumes were typically 2% too large with Pr or Nd and 1 to 2% too small with Dy to Tm, against 0.5% too large with Y, La or Lu.", "Our PAW files hold the 4f electrons of Pr in the core, as those of a trivalent ion, so its 4f moments and levels are left out unless a method treats that shell by name."]}, "notes": ["Pr is calculated as trivalent, with its 4f electrons held in the core, so their moment and levels are left out.", "Holding 4f in the core can leave false steps in formation energy against La and Lu, which keep it in the valence. We haven't measured them in vdW-DF3-opt2. A frozen 4f shell overstates the lanthanides' contraction. In our r²SCAN tests against measured cells, insulators' volumes were typically 2% too large with Pr or Nd and 1 to 2% too small with Dy to Tm, against 0.5% too large with Y, La or Lu."], "structure": {"cell": {"a": 7.343, "b": 4.606, "c": 5.726}, "sites": [["Pr", "4c", 0.1828, 0.25, 0.1404], ["Pt", "4c", 0.044, 0.25, 0.6543]], "relaxed_in": "vdW-DF3-opt2", "starting_structure": "a calculated one from the Materials Project", "before_relaxation": {"space_group": "Pnma", "cell": {"a": 7.418, "b": 4.619, "c": 5.744}, "sites": [["Pr", "4c", 0.1831, 0.25, 0.1381], ["Pt", "4c", 0.0444, 0.25, 0.6525]]}}, "values": {"volume_Å3_per_atom": 24.21, "density_g_per_cm3": 11.52, "formation_energy_eV_per_atom": -1.136, "band_gap_eV": 0.0, "magnetic_order_without_4f_moments": "none"}, "notes_on_the_results": {"notes": ["Relaxed PrPt: space group Pnma, 8 atoms in the primitive cell, 24.21 Å³ per atom, 11.52 g/cm³", "Neighbours: Pr has 7 Pt at 2.96 to 3.14 Å and 8 Pr (4 at 3.80, 2 at 3.88 and 2 at 3.89 Å). Pt has 7 Pr at 2.96 to 3.14 Å and 2 Pt at 2.97 Å.", "Formation energy: −1.136 eV per atom, from double hcp Pr (space group P6_3/mmc) and fcc Pt (space group Fm-3m).", "Magnetism: no moments. No lower state came from starting with parallel spins. Pr's 4f moment is left out, since its 4f electrons are held in the core.", "Band gap (vdW-DF3-opt2): none, so it is a metal. The density of states at the Fermi level, averaged over about 0.1 eV, is 0.54 per eV per atom."]}, "run_times": {"this_calculation": ["VASP, vdW-DF3-opt2 single point, 4 runs (8 atoms): from 37 s (120 k-points, light settings) to 2.3 min (240 k-points) on 16 vCPUs, summing to 5.2 min.", "The learned potential PET-OMat, finite-difference Hessian to precondition DFT's relaxation, 2 runs (8 atoms): 9 to 11 s each on 4 vCPUs.", "VASP, vdW-DF3-opt2 relaxation, 2 runs (8 atoms): 3.1 min (96 k-points, 4 steps) and 5.3 min (240 k-points, 3 steps) on 16 vCPUs (AMD EPYC).", "VASP, vdW-DF3-opt2 single point with band energies (8 atoms, 240 k-points, bands at 138 k-points): 3.0 min on 16 vCPUs (Intel Xeon).", "Together these used 4.5 vCPU-hours."]}}